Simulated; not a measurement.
{"step": "AlH(N(CH3)2)2* → AlH(N(CH3)2)* + N(CH3)2*", "face": "RuAl(100)", "about": "Part of a network of reactions for the thermal atomic layer deposition of RuAl on itself. The slab was cut from the crystal at rev-vdW-DF2's lattice (a = 2.993 Å), and is 8.8 Å thick, with its lowest 57% of atoms held and Al outermost. In rev-vdW-DF2 it had the lowest surface energy of 8 endings of 5 low-index faces that aren't polar, each in its smallest cell, at chemical potentials midway between those of the film's equilibria with its two neighbouring solids. In rev-vdW-DF2's tests of this slab with Cl, CO and an adatom, a finer k-mesh than the energies' moved an energy of adsorption by up to 0.02 eV (0.9%), a wider cell (where the site was the same) by 0.02 eV (0.9%), and more held layers by 0.02 eV (1.2%), where the percentages are of those energies' mean size.", "method": "Plane-wave PAW DFT in our DFT code. rev-vdW-DF2 made the structures and vibrations, from starts that learned potentials proposed, and r²SCAN+rVV10, optB88-vdW and RPBE are single points on those structures. optB88-vdW is close kin to rev-vdW-DF2, so their agreement shows little, and RPBE has no dispersion, so it binds large fragments too weakly. A star marks what is adsorbed. Each fragment is alone in its cell on a clean face, where a film that grows is crowded and rough. Energies are electronic, with no zero-point energy unless they say so. The slab is Al48Ru36, with its lowest 48 atoms held, in a cell of 1.07 nm² by 27.5 Å, with a dipole correction. Its k-mesh is 2×2 shifted for structures and 3×3 for energies, which are extrapolated from a Gaussian smearing of 0.2 eV. Each energy had a search for lower electronic states. rev-vdW-DF2's also tested for a magnet, and the other methods have spin only where it found one. Wavenumbers are with the slab held still, so by the reduced mass the stretch of a bond to one of its atoms is too low, by up to about half where that atom is much the lighter. Reactants and products are each at their lowest found, and apart, from runs that aren't among those timed here. Free molecules and solids were relaxed in rev-vdW-DF2 too, in cells and meshes of their own, and each method has one cutoff for them and the slab. Atoms count as bonded within 1.22 times the sum of their covalent radii plus 0.1 Å, and hollows of different stacking aren't told apart.", "search": "The learned potential PET-MAD began 18 scans and 40 guesses with the bonds half made, and refined the lowest, which it also tried at 24 other places. Another learned potential climbed from 32 copies of the lowest tops. DFT tried 3 of the lowest paths, and a lower one may exist. Moves between sites and conformers are taken to be faster than the step. One calculator jumped between all these structures, which is the likely cause of any warning on its trajectory's energy.", "known_errors": ["Against 15 barriers of small molecules on Ru, Rh, Ir and NiAl, derived from measurements (three are those of functionals that match molecular beams, one of them RPBE), the mean absolute error was 0.41 eV (46% of the mean size) in rev-vdW-DF2, 0.50 (55%) in r²SCAN+rVV10, 0.35 (39%) in optB88-vdW and 0.16 (18%) in RPBE. On average rev-vdW-DF2 put the 7 from the gas 0.56 eV (77%) too low, the 5 splittings on the surface 0.29 eV (31%) too low and the 3 recombinations 0.28 eV (22%) too high. In rev-vdW-DF2, 29 differences between them of over 0.2 eV (0.87 on average) were 58% off, and 86% had the right sign. So rev-vdW-DF2 missed our pass mark (0.2 eV and 25%, with differences under 50% off and 85% right in sign). RPBE met it. Trends between faces are barely tested. No measured case had a halogen, a precursor or a large ligand, or was on Mo or a silicide.", "In all 26 whole reactions that were checked against tabulated enthalpies (of metal halides, carbonyls and RuO₄), all four methods put the way from the gaseous precursor to the film too far uphill, by a mean 1.6 to 1.9 eV a molecule (47% to 57% of the mean size). Their spread doesn't show this error, and how it's shared among the steps is unknown.", "A random 162 steps were searched again on PET-MAD alone, about three times as hard and from another seed. In rev-vdW-DF2 its top was over 0.1 eV lower (about 14% of a typical barrier) in 24, and that much higher in 11. Only 10 of the lower ones were converged saddles that lead to the products, and those were at most 0.5 eV lower.", "As a test of the program alone, VASP made r²SCAN+rVV10 single points on the same structures for 1099 steps of smaller fragments without spin. Its barriers differed from our DFT code's by a mean 0.004 eV (0.6% of their mean size), and by at most 0.03."], "outcome": "The top is a saddle that was converged on DFT's forces, with a negative curvature along its mode. DFT relaxations from its two sides gave the structures before and after it. Those could stop at 0.05 eV/Å, so either may be a shelf and no true minimum.", "top_above_the_reactants_eV": {"rev-vdW-DF2": 1.32, "r²SCAN+rVV10": 1.55, "optB88-vdW": 1.26, "RPBE": 1.29, "range": "0.29 eV, 21% of their mean size (0.29 eV without RPBE)"}, "top_above_the_free_molecule_eV": {"rev-vdW-DF2": -2.0, "r²SCAN+rVV10": -2.05, "optB88-vdW": -2.08, "RPBE": -0.67, "range": "1.41 eV, 83% of their mean size (0.08 eV without RPBE)", "signs": "agree"}, "reaction_energy_eV": {"rev-vdW-DF2": 0.87, "r²SCAN+rVV10": 1.21, "optB88-vdW": 0.86, "RPBE": 0.75, "range": "0.46 eV, 50% of their mean size (0.35 eV without RPBE)", "signs": "agree"}, "rates": {"about": "By transition-state theory, at kT/h over the highest in free energy of the top and the two sides, with no tunnelling, diffusion or count of equivalent paths. Where two fragments meet, a constant is per site, and is to be multiplied by both coverages. The adsorbate's atoms vibrate harmonically on a rigid slab, with imaginary modes and those under 50 cm⁻¹ raised to that, which understates the entropy of what is loosely bound.", "°C": [200, 300, 400], "forward": {"rev-vdW-DF2_zero_point_change_to_the_top_eV": -0.08, "rev-vdW-DF2_prefactor_over_the_top_at_300_°C_per_s": "1.8e+13", "log10_rate_constant_per_s": {"rev-vdW-DF2": [0.0, 2.3, 4.0], "r²SCAN+rVV10": [-2.4, 0.4, 2.4], "optB88-vdW": [0.6, 2.9, 4.5], "RPBE": [0.3, 2.7, 4.3], "range": [3.0, 2.5, 2.1], "range_without_RPBE": [3.0, 2.5, 2.1]}}, "backward": {"rev-vdW-DF2_zero_point_change_to_the_top_eV": -0.04, "rev-vdW-DF2_prefactor_over_the_top_at_300_°C_per_s": "8.1e+12", "log10_rate_constant_per_s": {"rev-vdW-DF2": [8.5, 9.3, 9.9], "r²SCAN+rVV10": [9.7, 10.3, 10.7], "optB88-vdW": [9.0, 9.7, 10.2], "RPBE": [7.6, 8.6, 9.3], "range": [2.1, 1.7, 1.4], "range_without_RPBE": [1.2, 1.0, 0.8]}}, "from_the_gas": {"about": "Of an ideal gas that is trapped at every collision, and then either leaves or takes this step, on 15 sites a nm².", "collisions_per_site_and_s_at_10_Pa": [7500.0, 6800.0, 6300.0], "log10_chance_per_collision": {"rev-vdW-DF2": [0.0, 0.0, 0.0], "r²SCAN+rVV10": [0.0, 0.0, 0.0], "optB88-vdW": [0.0, 0.0, 0.0], "RPBE": [-0.2, -0.9, -1.6], "range": [0.2, 0.9, 1.6], "range_without_RPBE": [0.0, 0.0, 0.0]}}}, "in_rev-vdW-DF2": {"apart": {"AlH(N(CH3)2)2*": "Al to 4 Al and 1 Ru; N to 1 Al (×2); H to 1 Al", "AlH(N(CH3)2)*": "Al to 4 Al and 1 Ru; N to 1 Al; H to 1 Al", "N(CH3)2*": "N to 2 Al"}, "along_the_path": {"before": {"eV_against_the_top_on_the_structures_mesh": -0.95, "parting_Al1–N6_Å": 1.99, "bonded": "Al to 4 Al and 1 Ru; N to 1 Al (×2)"}, "top": {"eV_against_the_top_on_the_structures_mesh": 0.0, "parting_Al1–N6_Å": 3.1, "bonded": "Al to 4 Al and 1 Ru; N to 1 Al (×2)"}, "after": {"eV_against_the_top_on_the_structures_mesh": -0.26, "parting_Al1–N6_Å": 3.73, "bonded": "Al to 4 Al and 1 Ru; N to 2 Al; N to 1 Al"}}, "at_the_top": {"bonds_to_the_slab_Å": {"Al1–Ru(s)": [2.45], "Al1–Al(s)": [2.68, 2.79, 2.84, 2.95], "N6–Al(s)": [1.96], "N15–Al(s)": [2.02]}, "own_bonds_Å": {"C2–N6": 1.46, "N6–C7": 1.46, "Al1–N15": 1.97, "C11–N15": 1.47, "N15–C16": 1.47, "Al1–H20": 1.61}, "bader_charge_e": -0.52, "bader_charges_e": {"Al1": 1.96, "C2": 0.32, "N6": -1.36, "C7": 0.33, "C11": 0.29, "N15": -1.5, "C16": 0.3}, "work_function_eV": {"clean": 3.36, "with_it": 3.21}, "d_band_centre_of_the_bonded_atoms_when_clean_eV": -1.24, "largest_move_of_a_slab_atom_Å": 0.56, "wavenumbers_cm-1": "150i 85 93 108 114 137 161 197 203 231 239 245 257 264 271 284 301 320 423 462 484 508 616 900 912 1024 1028 1070 1073 1102 1113 1115 1137 1197 1211 1375 1378 1397 1401 1407 1417 1418 1430 1433 1439 1449 1454 1786 2842 2845 2871 2874 2881 2897 2920 2923 2931 2946 2978 3004", "structure_Å": "Al1 0.00 0.00 1.74; C2 -2.41 2.03 2.85; H3 -3.21 2.73 3.18; H4 -1.97 1.57 3.75; H5 -2.89 1.23 2.27; N6 -1.42 2.74 2.04; C7 -0.83 3.80 2.86; H8 -0.30 3.40 3.74; H9 -1.61 4.49 3.24; H10 -0.11 4.40 2.27; C11 2.48 -0.74 2.99; H12 2.08 -0.80 4.02; H13 3.58 -0.62 3.04; H14 2.27 -1.70 2.48; N15 1.86 0.37 2.24; C16 2.11 1.62 2.98; H17 1.69 1.57 4.00; H18 1.65 2.47 2.45; H19 3.20 1.81 3.07; H20 -0.77 -0.45 3.08; Ru(s) -0.11 0.03 -0.70; Al(s) -2.35 -0.45 0.02; Al(s) -0.69 2.28 0.28; Al(s) 2.18 0.45 0.25; Al(s) 0.33 -2.24 0.03"}}, "notes": ["No barrier was sought between the gas and its adsorbed state."], "run_times": ["a search for a fragment's poses with the learned potential PET-MAD (104 atoms): 796 s on 16 vCPUs (AMD EPYC).", "a search for a step's saddles with the learned potential PET-MAD (104 atoms): 1,595 s on 16 vCPUs (AMD EPYC).", "rev-vdW-DF2 search for a saddle and its ends in our DFT code, with the learned potential PET-MAD choosing the steps, 2 runs (104 atoms): 434 to 678 s each on 16 vCPUs (AMD EPYC).", "rev-vdW-DF2 relaxation of a slab in our DFT code (84 atoms): 28 s on 16 vCPUs (AMD EPYC).", "rev-vdW-DF2 single point on a slab in our DFT code, with a search for lower electronic states, 3 runs (84 to 104 atoms): 16 to 315 s each on 16 vCPUs (AMD EPYC).", "r²SCAN+rVV10 single point on a slab in our DFT code, with a search for lower electronic states, 2 runs (84 to 104 atoms): 105 to 202 s each on 16 vCPUs (AMD EPYC).", "optB88-vdW single point on a slab in our DFT code, with a search for lower electronic states, 2 runs (84 to 104 atoms): 30 to 59 s each on 16 vCPUs (AMD EPYC).", "RPBE single point on a slab in our DFT code, with a search for lower electronic states, 2 runs (84 to 104 atoms): 25 to 46 s each on 16 vCPUs (AMD EPYC).", "searches for saddles and their ends with a learned potential, and not DFT (104 atoms): 34 s on one shared H100.", "rev-vdW-DF2 force constants of an adsorbate by finite differences in our DFT code, 4 runs (104 atoms): 428 to 587 s each on 16 vCPUs (AMD EPYC)."]}